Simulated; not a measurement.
{"reaction": "Si(NHtBu)(NMe2)3 → Si(NMe2)3 + NHtBu", "what": "Loss of NHtBu from (tert-butylamino)tris(dimethylamino)silane as a radical, in the gas", "ligands": {"NHtBu": "tert-butylamido", "NMe2": "dimethylamido"}, "about": "Each species is calculated as one uncharged molecule in vacuum, in its lowest form found, whatever its form in a real solid, liquid or vapour. Molecules are chosen to fill series, and some have never been made.", "series": ["Loss of NHtBu from M(NHtBu)(NMe2)3 as a radical, in the gas", "Loss of X from Si(NMe2)3X as a radical, in the gas", "Loss of NHtBu from Si(NHtBu)Z3 as a radical, in the gas"], "method": {"program": "The DFT code, in Gaussian basis sets, with all electrons and scalar relativity (X2C).", "structures": "Shapes, conformers and spins were searched with the learned potential OrbMol-v2. The lowest few of each spin were then relaxed in PBE0-D3(BJ), which also gave the harmonic vibrations. That used x2c-TZVPPall on C and H, and the energies' basis on other atoms.", "energies": "Single points on those structures, each with a search for lower electronic states, in x2c-TZVPPall (quadruple zeta from K on) with added diffuse functions, and with no counterpoise correction. Open shells are unrestricted, and so is a singlet where that lowers it. Each species has the spin that is lowest in ωB97M-V, which is the main method. ωB97M(2) is a double hybrid.", "CCSD(T)": "On restricted Hartree–Fock orbitals, in x2c-TZVPPall, plus MP2's change on going to x2c-QZVPPall with added diffuse functions. Hf to Hg instead have cc-pwCVTZ-PP and cc-pwCVQZ-PP, with core potentials. The valence is correlated, with any shells just under it, and the rest is frozen. It isn't extrapolated to a complete basis.", "thermal_terms": "An ideal gas at 1 bar, of rigid rotors with PBE0-D3(BJ)'s unscaled harmonic vibrations. The entropy of modes under about 100 cm⁻¹ is damped by Grimme's formula. Only one conformer counts, so entropies and free energies of floppy molecules are rough. All the methods share these terms, and the spin–orbit shift.", "charges_and_bond_orders": "Intrinsic charges and spin populations come from the DFT code's own form of intrinsic atomic orbitals, and bond orders are Wiberg–Mayer indices in similar orbitals.", "spin_orbit_coupling": "Only degenerate radicals' first-order lowering is counted, from their PBE0 orbitals, or for a free atom from the DFT code's built-in PBE atom."}, "check_against_measurements": "This reaction counts as unchecked, as the check had too few cases like it. On 36 measured main-group bond enthalpies (nearly all to H, halogens or alkyls, and none of them to Ga or In), ωB97M-V is off by a mean of 10 kJ/mol (3.1%), and passes the marks that were set beforehand.", "check_of_the_search": "Of 139 random reactions that were searched again, with 2.5 times the effort and other random starts, 0 of 263 species and 2 of 32 saddles came out over 4 kJ/mol lower. The largest fall in a barrier was 41 kJ/mol (13%). The reaction enthalpies moved by a mean of 0.1 kJ/mol (0.04%). That leaves out 1 whose repeat hadn't ended.", "products_less_reactants": {"enthalpy_at_298_K_kJ_per_mol": {"ωB97M-V": 448.7, "PBE0-D3(BJ)": 416.0, "r²SCAN-D4": 399.6, "ωB97M(2)": 443.9, "CCSD(T)": 439.3}, "agreement": "The 5 values agree on its sign. They span 49 kJ/mol, or 11% of ωB97M-V's.", "its_parts_kJ_per_mol": {"ωB97M-V electronic energy": 462.7, "spin–orbit shift": 0.0, "PBE0-D3(BJ) zero-point energy": -17.5, "heating to 298 K": 3.6}, "PBE0-D3(BJ)_entropy_at_298_K_J_per_mol_K": 227, "ωB97M-V_Gibbs_energy_at_1_bar_kJ_per_mol": {"298 K": 381, "500 K": 335, "700 K": 289}, "D3(BJ)_dispersion's_part_of_PBE0's_value_kJ_per_mol": 31.7}, "the_broken_bond_in_PBE0-D3(BJ)": {"ligand": "NHtBu", "distances_Å": {"Si–N": 1.716}, "bond_order": 0.84, "relaxed_force_constant_N_per_m": 418, "ligand's_intrinsic_charge_e": -0.35, "ligand's_Bader_charge_e": -0.77, "electronic_energy_to_part_the_unrelaxed_fragments_kJ_per_mol": 453, "their_relaxation_afterwards_kJ_per_mol": {"the rest": -8, "the ligand": -16}}, "ceilings_on_the_rate": {"method": "A rough ceiling, as no path was searched: the equilibrium constant, times the rate at which the two products would rejoin if every collision of hard spheres 5 Å across did so, and at most kT/h. A barrier to rejoining, a change of spin or the need to line up makes the real rate lower, perhaps by powers of ten. It's the forward rate alone, in the high-pressure limit, so a small molecule at a reactor's pressure can be far slower, and a surface far faster. The rates aren't checked against measurements, and an error of 10 kJ/mol changes one 8-fold at 300 °C. The methods share their entropies, whose error can be tenfold too, and isn't in the spread.", "200 °C": {"log10_of_the_rate_per_s": {"ωB97M-V": -27.9, "PBE0-D3(BJ)": -24.3, "r²SCAN-D4": -22.5, "ωB97M(2)": -27.4, "CCSD(T)": -26.9}, "spread_across_methods_in_powers_of_ten": 5.4, "in_ωB97M-V": {"set_by": "the products' parting", "ΔH_kJ_per_mol": 448, "log10_of_the_prefactor_of_exp(−ΔH/RT)_per_s": 21.5}}, "300 °C": {"log10_of_the_rate_per_s": {"ωB97M-V": -19.3, "PBE0-D3(BJ)": -16.3, "r²SCAN-D4": -14.8, "ωB97M(2)": -18.9, "CCSD(T)": -18.5}, "spread_across_methods_in_powers_of_ten": 4.5, "in_ωB97M-V": {"set_by": "the products' parting", "ΔH_kJ_per_mol": 447, "log10_of_the_prefactor_of_exp(−ΔH/RT)_per_s": 21.4}}, "400 °C": {"log10_of_the_rate_per_s": {"ωB97M-V": -13.3, "PBE0-D3(BJ)": -10.7, "r²SCAN-D4": -9.5, "ωB97M(2)": -12.9, "CCSD(T)": -12.5}, "spread_across_methods_in_powers_of_ten": 3.8, "in_ωB97M-V": {"set_by": "the products' parting", "ΔH_kJ_per_mol": 446, "log10_of_the_prefactor_of_exp(−ΔH/RT)_per_s": 21.3}}}, "species": [{"species": "Si(NHtBu)(NMe2)3", "name": "(tert-butylamino)tris(dimethylamino)silane", "formula": "C10H28N4Si", "spin": "singlet", "starts_relaxed": {"by the learned potential": 40, "by DFT, until clearly higher": 2}, "in_PBE0-D3(BJ)": {"bonds_to_the_centre": [{"ligand": "NHtBu", "count": 1, "distances_Å": {"Si–N": 1.716}, "bond_order": 0.84, "relaxed_force_constant_N_per_m": 418, "ligand's_intrinsic_charge_e": -0.35}, {"ligand": "NMe2", "count": 3, "distances_Å": {"Si–N": 1.724}, "bond_order": 0.81, "relaxed_force_constant_N_per_m": 404, "ligand's_intrinsic_charge_e": -0.38}], "angles_degrees": {"N–Si–N": [102, 104, 112, 115]}, "centre's_charge_e": {"intrinsic": 1.48, "Bader": 3.16}, "dipole_moment_D": 0.35, "highest_filled_level_eV": -5.82, "orbital_gap_eV": 5.55, "zero_point_energy_kJ_per_mol": 1019.5, "entropy_at_298_K_J_per_mol_K": 615, "strongest_harmonic_infrared_bands_[cm⁻¹,km/mol]": [[1023, 384], [1330, 199], [2965, 193], [2974, 424], [3006, 304]], "atoms_Å": "Si 0.000 0.000 0.000; C 1.688 -1.139 -2.828; C 1.023 0.233 -2.705; C 1.882 1.268 -3.421; C -0.357 0.192 -3.358; N 0.927 0.626 -1.302; H 2.684 -1.116 -2.383; H 1.102 -1.896 -2.306; H 1.781 -1.439 -3.874; H 1.996 1.016 -4.477; H 2.879 1.315 -2.976; H 1.425 2.259 -3.356; H -0.284 -0.106 -4.407; H -1.007 -0.522 -2.851; H -0.833 1.173 -3.309; H 1.456 1.455 -1.090; C 0.284 0.695 2.655; N 0.915 0.489 1.377; C 2.350 0.415 1.473; H 0.458 -0.141 3.348; H 0.668 1.603 3.138; H -0.793 0.814 2.537; H 2.789 0.212 0.497; H 2.770 1.358 1.848; H 2.679 -0.377 2.163; C -1.254 -2.378 -0.796; N -0.242 -1.706 -0.025; C 0.729 -2.612 0.529; H -1.987 -1.665 -1.173; H -0.833 -2.919 -1.657; H -1.787 -3.117 -0.183; H 1.300 -3.141 -0.248; H 1.439 -2.076 1.158; H 0.241 -3.375 1.150; C -2.678 0.092 0.783; N -1.591 0.653 0.024; C -1.877 1.979 -0.458; H -3.576 -0.032 0.163; H -2.404 -0.884 1.183; H -2.961 0.736 1.630; H -1.039 2.358 -1.043; H -2.068 2.685 0.363; H -2.766 1.981 -1.104"}}, {"species": "Si(NMe2)3", "name": "tris(dimethylamido)silicon", "formula": "C6H18N3Si", "spin": "doublet", "⟨S²⟩_in_ωB97M-V": 0.752, "starts_relaxed": {"by the learned potential": 32, "by DFT, until clearly higher": 1}, "in_PBE0-D3(BJ)": {"bonds_to_the_centre": [{"ligand": "NMe2", "count": 3, "distances_Å": {"Si–N": 1.728}, "bond_order": 0.89, "relaxed_force_constant_N_per_m": 370, "ligand's_intrinsic_charge_e": -0.33}], "angles_degrees": {"N–Si–N": [108, 110]}, "centre's_charge_e": {"intrinsic": 1.02, "Bader": 2.32}, "centre's_intrinsic_spin_population": 0.68, "dipole_moment_D": 0.96, "highest_filled_level_eV": -4.45, "orbital_gap_eV": 3.3, "zero_point_energy_kJ_per_mol": 650.1, "entropy_at_298_K_J_per_mol_K": 510, "strongest_harmonic_infrared_bands_[cm⁻¹,km/mol]": [[1016, 439], [1243, 182], [1325, 171], [2982, 630], [3016, 274]], "atoms_Å": "Si 0.000 0.000 0.000; C -2.294 -1.256 -1.024; N -1.234 -1.208 -0.052; C -1.082 -2.426 0.703; H -3.261 -1.434 -0.537; H -2.355 -0.309 -1.560; H -2.146 -2.060 -1.758; H -0.238 -2.343 1.391; H -0.901 -3.293 0.054; H -1.980 -2.638 1.297; C 0.064 0.941 -2.590; N -0.280 1.191 -1.214; C -0.769 2.521 -0.964; H -0.813 1.019 -3.247; H 0.477 -0.064 -2.700; H 0.816 1.653 -2.955; H -0.973 2.652 0.098; H -1.700 2.715 -1.516; H -0.042 3.284 -1.272; C 1.098 1.516 2.009; N -0.021 0.727 1.562; C -1.047 0.552 2.556; H 1.855 1.578 1.225; H 1.572 1.080 2.899; H 0.791 2.539 2.265; H -0.662 0.051 3.454; H -1.862 -0.047 2.151; H -1.459 1.520 2.874"}}, {"species": "NHtBu", "name": "tert-butylaminyl radical", "formula": "C4H10N", "smiles": "CC(C)(C)[NH]", "spin": "doublet", "⟨S²⟩_in_ωB97M-V": 0.754}], "run_times": ["search over shapes, conformers and spins, with the learned potential OrbMol-v2, 3 runs (15 to 43 atoms): 44 to 430 s each on 4 vCPUs (AMD EPYC).", "PBE0-D3(BJ) relaxations and vibrations, in the DFT code, 2 runs (28 to 43 atoms): 95 to 372 s each on 16 vCPUs (AMD EPYC).", "single points in four functionals, with PBE0's charges and bond orders, in the DFT code, 2 runs (28 to 43 atoms): 55 to 291 s each on 16 vCPUs (AMD EPYC).", "PBE0-D3(BJ) relaxations and vibrations, in the DFT code (15 atoms): 48 s on 4 vCPUs (AMD EPYC).", "single points in four functionals, with PBE0's charges and bond orders, in the DFT code (15 atoms): 65 s on 4 vCPUs (AMD EPYC).", "CCSD(T) in a triple-zeta basis, and MP2 in a quadruple-zeta one, in the DFT code, 2 runs (28 to 43 atoms): 60 to 123 s each on one H200.", "CCSD(T) in a triple-zeta basis, and MP2 in a quadruple-zeta one, in the DFT code (15 atoms): 133 s on 16 vCPUs (AMD EPYC).", "PBE0-D3(BJ) single points of the two unrelaxed fragments, in the DFT code (28 atoms): 11 s on 16 vCPUs (AMD EPYC)."]}